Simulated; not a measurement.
{"formula": "Pb3Zr2TiO9", "space_group": "P3m1", "property": "dielectric response", "method": {"name": "r²SCAN perturbation theory, at 0 K", "program": "dft", "known_error": "In our tests of r²SCAN on salts of Pb or Bi, without spin–orbit coupling, the static permittivity was typically 17% from the measured one and up to 68% (12 crystals), and no electronic permittivity under 10 was compared with a measurement."}, "notes": ["r²SCAN can greatly overstate the polar distortion of a salt of Pb or Bi, and the frequencies and the static permittivity may then be well off.", "The indices and the reflectance, at normal incidence, hold well below the gap and above the vibrations, and the polarisability is by Clausius and Mossotti's relation. A single permittivity is a mean over directions, and the single index and the reflectance follow from the mean electronic permittivity. The principal indices are listed lowest first, and the birefringence is their spread.", "Tensors have x along a and y in the plane of a and b, and a Born tensor is that of the atom at its site's listed position, with a row for each direction of the field. An element's sites are numbered in the structure's order.", "The listed frequencies are harmonic, at Γ and transverse, with each degenerate set given once. Stability away from Γ wasn't calculated.", "The static permittivity is for a cell that keeps its shape, so it leaves out any part from a piezoelectric strain.", "The remaining notes are on the crystal's structure and ground state.", "In a wide-gap oxide of Ti, V, Nb, Ta, Mo or W, the gap in r²SCAN is typically 0 to 15% below the measured edge of absorption, by our tests.", "With spin–orbit coupling a gap in r²SCAN is usually too narrow, so it needn't be nearer the real one than the gap without."], "structure": {"cell": {"a": 5.787, "c": 7.201}, "sites": [["Pb", "1a", 0, 0, 0], ["Pb", "1b", "1/3", "2/3", 0.3345], ["Pb", "1c", "2/3", "1/3", 0.6543], ["Zr", "1a", 0, 0, 0.535], ["Zr", "1b", "1/3", "2/3", 0.88], ["Ti", "1c", "2/3", "1/3", 0.2056], ["O", "3d", 0.1593, 0.8407, 0.7409], ["O", "3d", 0.4997, 0.5003, 0.0823], ["O", "3d", 0.8225, 0.1775, 0.3996]], "relaxed_in": "r²SCAN", "starting_structure": "a calculated one from the Materials Project"}, "values": {"static_permittivity": 101, "electronic_permittivity": 5.87, "ionic_permittivity": 95.3, "refractive_index": 2.42, "principal_refractive_indices": [2.367, 2.451, 2.451], "birefringence": 0.084, "reflectance_below_the_gap": 0.173, "electronic_polarisability_Å3_per_formula_unit": 30.9, "static_permittivity_tensor": [[138, 0, 0], [0, 138, 0], [0, 0, 26.9]], "electronic_permittivity_tensor": [[6.01, 0, 0], [0, 6.01, 0], [0, 0, 5.6]], "born_charges_e": [{"site": "Pb1", "mean": 3.49, "tensor": [[3.45, 0, 0], [0, 3.45, 0], [0, 0, 3.57]]}, {"site": "Pb2", "mean": 3.51, "tensor": [[3.71, 0, 0], [0, 3.71, 0], [0, 0, 3.12]]}, {"site": "Pb3", "mean": 3.35, "tensor": [[3.31, 0, 0], [0, 3.31, 0], [0, 0, 3.42]]}, {"site": "Zr1", "mean": 5.86, "tensor": [[6.02, 0, 0], [0, 6.02, 0], [0, 0, 5.54]]}, {"site": "Zr2", "mean": 6.0, "tensor": [[6.21, 0, 0], [0, 6.21, 0], [0, 0, 5.59]]}, {"site": "Ti", "mean": 5.83, "tensor": [[6.21, 0, 0], [0, 6.21, 0], [0, 0, 5.07]]}, {"site": "O1", "mean": -3.11, "tensor": [[-3.63, 0.87, -0.74], [0.87, -2.62, 0.43], [-0.77, 0.44, -3.07]]}, {"site": "O2", "mean": -3.16, "tensor": [[-3.97, 1.12, -0.93], [1.12, -2.67, 0.54], [-0.87, 0.5, -2.83]]}, {"site": "O3", "mean": -3.08, "tensor": [[-3.71, 0.91, -0.73], [0.91, -2.67, 0.42], [-0.73, 0.42, -2.87]]}], "infrared_active_frequencies_cm-1": [31, 41, 77, 82, 89, 142, 164, 169, 205, 244, 249, 260, 280, 293, 302, 326, 353, 426, 431, 487, 523, 557, 558, 767, 793], "permittivity_that_each_adds": [19.3, 12.7, 40.6, 0.03, 0.01, 1.17, 0.01, 0.16, 11.8, 0.26, 3.67, 0.73, 0.1, 1.38, 1.05, 0.1, 0.11, 0.0, 0.05, 1.4, 0.1, 0.37, 0.12, 0.0, 0.0], "other_optical_frequencies_cm-1": [92, 106, 203], "highest_polar_longitudinal_frequency_cm-1": 794}, "ground_state": {"method": "r²SCAN", "program": "dft", "energy_above_hull_meV_per_atom": 36, "magnetic_order": "none"}, "notes_on_the_results": {"notes": ["Of the 95.3 that the ions add to the mean permittivity, 40.6 comes from the vibration at 77 cm⁻¹ (kinetic energy 46% O and 40% Pb), 19.3 from that at 31 cm⁻¹ (92% Pb) and 12.7 from that at 41 cm⁻¹ (90% Pb). The polar vibrations' mean frequency, weighted by what each adds and taken over inverse squares, is 52 cm⁻¹.", "The lowest optical vibration's kinetic energy is 92% Pb, and the highest one's 97% O.", "The remaining notes are on the crystal's structure and ground state.", "Another structure of this formula, one from the Materials Project in space group Cm, lies 9 meV per atom below the crystal."]}, "run_times": {"this_property": ["r²SCAN DFPT Γ-point phonons, permittivity and Born charges with their ground state (15 atoms, 4×4×4 k-mesh, further k-points of its own for the field's response): 24 s on 16 vCPUs (AMD EPYC 9R45).", "r²SCAN DFPT Γ-point phonons with their ground state (15 atoms, 240 k-points): 3.0 min on 4 vCPUs (AMD EPYC).", "Together these used 19 vCPU-minutes."]}}